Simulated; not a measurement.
{"formula": "Ba8Sr6Pt", "space_group": "R-3", "property": "magnetic moments under pressure", "method": {"name": "r²SCAN, from cells of slightly less and more volume with the shape and atoms relaxed, at 0 K", "program": "dft", "known_error": "In our tests of r²SCAN on three strongly magnetic metals, the net moment's fall with pressure was within 12% of the measured one in two of them, but three times too small in YFe₂, and in 29 crystals whose d ln m/d ln V was 1 or more, another meta-GGA found no magnetic order in half, and typically differed by a factor of two in the rest."}, "notes": ["The values leave out spin–orbit coupling.", "The remaining notes are on the crystal's structure and ground state.", "r²SCAN can give a metal moments that are too large, or that the real one lacks, and can choose the wrong order."], "values": {"log_moment_slope_with_log_volume": -0.06, "hydrostatic_bulk_modulus_GPa": 10.7}, "structure": {"cell": {"a": 11.847, "c": 22.076}, "sites": [["Ba", "6c", 0, 0, 0.2556], ["Ba", "18f", 0.0456, 0.2336, 0.9183], ["Sr", "18f", 0.055, 0.2361, 0.4192], ["Pt", "3a", 0, 0, 0]], "relaxed_in": "r²SCAN", "starting_structure": "a calculated one from the Alexandria database"}, "ground_state": {"method": "r²SCAN", "program": "dft", "energy_above_hull_meV_per_atom": 10, "magnetic_order": "ferromagnetic", "kind_of_order_is_decided_in_this_method": false}, "notes_on_the_results": {"notes": ["With 2% less and more volume (steps of 0.02 in ln V), and the shape and atoms relaxed, in the same magnetic order, the pressure changes by +0.22 and −0.21 GPa, which is a bulk modulus of 10.7 GPa. Each 1% of volume changes a by 0.32% and c by 0.36%.", "The integral of the spin density's size, which is 0.49 μB per atom, changes by +0.10% when squeezed and by −0.15% when stretched, so d ln m/d ln V is −0.06. The net moment changes by −0.010 and +0.005 μB per formula unit."]}, "run_times": {"this_property": ["r²SCAN relaxation in a fixed cell, 5 runs (15 atoms, 5×5×5 k-mesh, spin-polarised): from 63 s (1 step) to 2.6 min (3 steps) on 16 vCPUs, summing to 9.3 min."]}}